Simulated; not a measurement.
{"material": "Sn(100) on TaN-ended Ta₂N(11−21) (ε-Fe₂N structure)", "family": "metal films on conducting carbides and nitrides", "design": {"metal": "Sn(100)", "substrate": "Ta2N(11-21):TaN"}, "interface": "Sn(100) on TaN-ended Ta₂N(11−21) (ε-Fe₂N structure)", "metal_structure": "β-tin", "model": "A clean film on a clean face, at 0 K. It is strained to a common cell with at least six of its atoms to a layer, and never to a smaller one or a multiple of that, even where the two lattices match, so it usually meets the face at many different sites. The work of adhesion is the work to part them, or twice the metal's surface energy if that is less. The contact angle follows from it by the Young–Dupré equation.", "method": "r²SCAN+rVV10 with PAW at 450 eV, in the DFT code. The learned potential PET-MAD searched for the face's reconstruction and the film's placing, and DFT relaxed the lowest that it found, with the ceramic's lower half held and the film's outer layers rigid. There is no dipole correction. Each material's crystal and surface energy, and an insulator's band edges, were calculated once beforehand, and aren't among this design's timed runs.", "check_against_measurements": {"summary": "The work of adhesion was compared with published wetting, mostly read at second hand (Samsonov 1980, Xiao 1996, Nicholas 1998, Frage 2002, and others). Nearly all is of liquid drops, whose works were divided by 0.78, the median ratio of the liquids' measured tensions to the calculated surface energies. Only six pairs on these crystals were scored, too few for a verdict. Changes between Ag, Cu, Co and Ni on TiN were 0.89 J/m² off, against 1.68 for predicting none. The one change of substrate was 2.7 J/m² off, against a single doubtful angle for Co on ZrN, so the least change is supported only for a change of metal. On TiN and TiC, Ag, Cu, Co and Sn came out 0.5 to 1.2 J/m² too high. Pairs that reacted in the laboratory or were disputed were left out, though some are allowed here, such as Co on TiC. The angle was not scored, and the height is unchecked. Those six are all on the rock salt structure. Two that were found later, Cu on Mo₂C and Ag on Ti₂SnC, were missed by 0.1 and 0.2 J/m². The second was calculated to wet fully, so its value is just twice silver's surface energy. The other structures are unchecked, as are films of Sb, Bi and compounds.", "properties": {"work of adhesion": {"bar": "missed, with an error in a change of 1.30 J/m² where at most 0.45 was allowed, on 4 independent changes where 8 were needed", "least_change_taken_as_resolved": "1.5 J/m²"}}}, "known_limit": "The work to part is the strained film's, while the metal's surface energy is the unstrained one. The contact angle, the cap on the work of adhesion and any interface energy therefore mix the two, and may be biased where the strain changes the film's area by over 5%, as it does in this cell. The size of that bias wasn't calculated.", "warnings": ["This face's ending names its highest atoms, or an ionic crystal's highest cation, which needn't make up its whole outer plane."], "work_of_adhesion_J_per_m2": 1.19, "work_to_part_J_per_m2": 2.36, "work_to_part_before_sides_relax_J_per_m2": 2.8, "work_to_part_by_PET_MAD_J_per_m2": 2.19, "given_back_as_sides_relax_J_per_m2": {"film": 0.15, "ceramic": 0.29}, "contact_angle_degrees": 0, "metal_surface_energy_J_per_m2": 0.59, "ceramic_surface_energy_mean_of_both_faces_J_per_m2": 2.89, "first_layer_above_highest_ceramic_atom_angstrom": 2.32, "first_layer_to_nearest_ceramic_atom": {"Sn–Ta": {"least_angstrom": 2.87, "mean_angstrom": 2.95, "film_atoms": 12, "film_atoms_near_the_least": 12, "near_means_within_angstrom": 0.35}, "Sn–N": {"least_angstrom": 2.75, "mean_angstrom": 3.44, "film_atoms": 12, "film_atoms_near_the_least": 2, "near_means_within_angstrom": 0.35}}, "in_the_top_angstrom_of_a_cell_of_the_bare_face": "2 N and 6 Ta", "area_angstrom2": 102.1, "film_principal_strains": [-0.034, -0.0483], "angle_as_laid_between_film_shortest_in_plane_bond_and_face_shortest_repeat_degrees": 24.0, "k_mesh": [3, 2, 1], "crystals": ["Ta₂N is indexed in P-31m, with a = 5.279 Å, c = 4.921 Å, as DFT relaxed it. It started from the Materials Project's entry mp-1079438, which PET-MAD relaxed first."], "structure_relaxed_by_PET_MAD": {"cell_angstrom": [[5.792, 7.075, 0.0], [-8.641, 7.075, 0.0], [0.0, 0.0, 30.53]], "elements": ["Ta", "Ta", "Ta", "Ta", "Ta", "Ta", "N", "N", "Ta", "Ta", "Ta", "Ta", "Ta", "Ta", "N", "N", "N", "N", "Ta", "Ta", "Ta", "Ta", "Ta", "Ta", "N", "N", "Ta", "Ta", "Ta", "Ta", "Ta", "Ta", "N", "N", "N", "N", "Ta", "Ta", "Ta", "Ta", "Ta", "Ta", "N", "N", "Ta", "Ta", "Ta", "Ta", "Ta", "Ta", "N", "N", "N", "N", "Ta", "Ta", "Ta", "Ta", "Ta", "Ta", "N", "N", "Ta", "Ta", "Ta", "Ta", "Ta", "Ta", "N", "N", "N", "N", "Sn", "Sn", "Sn", "Sn", "Sn", "Sn", "Sn", "Sn", "Sn", "Sn", "Sn", "Sn", "Sn", "Sn", "Sn", "Sn", "Sn", "Sn", "Sn", "Sn", "Sn", "Sn", "Sn", "Sn", "Sn", "Sn", "Sn", "Sn", "Sn", "Sn", "Sn", "Sn", "Sn", "Sn", "Sn", "Sn", "Sn", "Sn", "Sn", "Sn", "Sn", "Sn", "Sn", "Sn", "Sn", "Sn", "Sn", "Sn"], "positions_angstrom": [[-3.566, 2.943, 13.61], [-4.918, 10.029, 13.571], [0.205, 7.621, 13.593], [-6.963, 7.55, 13.556], [-1.688, 5.289, 13.605], [-3.083, 12.348, 13.514], [-0.968, 12.547, 13.329], [0.397, 5.531, 13.38], [-0.764, 10.473, 13.096], [0.654, 3.418, 13.297], [-4.646, 5.706, 13.26], [2.532, 5.758, 13.439], [-1.226, 1.053, 13.359], [-2.655, 8.119, 13.232], [-1.486, 3.203, 13.375], [-2.844, 10.248, 13.334], [0.753, 9.23, 12.285], [-6.492, 9.271, 12.352], [-1.116, 12.736, 11.224], [0.314, 5.648, 11.292], [-1.628, 3.304, 11.241], [-3.062, 10.369, 11.182], [2.262, 7.995, 11.348], [-4.971, 8.027, 11.316], [4.365, 8.238, 11.199], [-2.851, 8.232, 11.124], [-2.656, 6.116, 10.92], [4.575, 6.125, 10.964], [-0.736, 8.475, 10.889], [0.676, 1.416, 10.954], [1.23, 10.82, 10.881], [2.597, 3.767, 10.914], [0.785, 7.269, 9.939], [-6.45, 7.292, 9.927], [-1.172, 4.895, 9.908], [-2.616, 11.985, 9.89], [-1.609, 1.317, 8.951], [-3.033, 8.392, 8.951], [-4.964, 6.033, 8.95], [2.253, 6.033, 8.95], [-1.102, 10.75, 8.95], [0.323, 3.676, 8.95], [1.012, 10.988, 8.749], [2.437, 3.913, 8.749], [1.205, 8.873, 8.577], [-6.012, 8.873, 8.577], [-2.651, 4.19, 8.512], [-4.076, 11.264, 8.512], [-7.961, 6.535, 8.568], [-0.744, 6.535, 8.568], [-0.984, 2.823, 5.509], [-2.408, 9.898, 5.509], [2.747, 7.588, 7.636], [-4.47, 7.588, 7.636], [-4.964, 4.109, 6.603], [2.252, 4.109, 6.603], [-1.09, 8.774, 6.528], [0.334, 1.699, 6.528], [-3.001, 6.408, 6.634], [4.216, 6.408, 6.634], [-8.105, 6.657, 6.272], [-0.888, 6.657, 6.272], [-2.051, 11.605, 6.443], [-0.627, 4.531, 6.443], [-5.987, 6.898, 6.319], [1.23, 6.898, 6.319], [-2.623, 2.221, 6.433], [-4.047, 9.295, 6.433], [-4.52, 5.732, 5.5], [2.696, 5.732, 5.5], [1.003, 9.068, 6.25], [-6.213, 9.068, 6.25], [2.144, 11.989, 15.938], [-2.336, 15.736, 15.956], [0.124, 9.739, 15.842], [-4.287, 13.362, 15.909], [4.098, 14.389, 15.945], [-0.436, 18.051, 15.951], [-1.11, 12.714, 16.017], [3.299, 9.096, 16.152], [-3.026, 10.352, 16.037], [1.382, 6.79, 16.142], [1.018, 14.912, 15.494], [5.232, 11.483, 16.25], [0.804, 14.944, 18.529], [5.088, 11.415, 19.154], [-1.153, 12.613, 19.078], [3.175, 9.067, 19.124], [-3.123, 10.213, 19.089], [1.241, 6.704, 19.119], [2.12, 12.216, 19.005], [-2.129, 15.743, 19.063], [0.21, 9.839, 18.985], [-4.115, 13.412, 19.037], [4.063, 14.564, 19.021], [-0.244, 18.112, 19.057], [1.842, 11.846, 22.096], [-2.479, 15.383, 22.096], [-0.089, 9.488, 22.096], [-4.41, 13.025, 22.096], [3.772, 14.204, 22.096], [-0.548, 17.742, 22.096], [-0.802, 13.025, 22.096], [3.519, 9.488, 22.096], [-2.732, 10.667, 22.096], [1.588, 7.13, 22.096], [1.129, 15.383, 22.096], [5.45, 11.846, 22.096], [0.646, 14.794, 25.03], [4.967, 11.256, 25.03], [-1.284, 12.436, 25.03], [3.036, 8.898, 25.03], [-3.215, 10.077, 25.03], [1.106, 6.54, 25.03], [2.324, 12.436, 25.03], [-1.996, 15.973, 25.03], [0.393, 10.077, 25.03], [-3.927, 13.615, 25.03], [4.255, 14.794, 25.03], [-0.066, 18.331, 25.03]]}, "structure_relaxed_by_DFT": {"cell_angstrom": [[5.792, 7.075, 0.0], [-8.641, 7.075, 0.0], [0.0, 0.0, 30.53]], "elements": ["Ta", "Ta", "Ta", "Ta", "Ta", "Ta", "N", "N", "Ta", "Ta", "Ta", "Ta", "Ta", "Ta", "N", "N", "N", "N", "Ta", "Ta", "Ta", "Ta", "Ta", "Ta", "N", "N", "Ta", "Ta", "Ta", "Ta", "Ta", "Ta", "N", "N", "N", "N", "Ta", "Ta", "Ta", "Ta", "Ta", "Ta", "N", "N", "Ta", "Ta", "Ta", "Ta", "Ta", "Ta", "N", "N", "N", "N", "Ta", "Ta", "Ta", "Ta", "Ta", "Ta", "N", "N", "Ta", "Ta", "Ta", "Ta", "Ta", "Ta", "N", "N", "N", "N", "Sn", "Sn", "Sn", "Sn", "Sn", "Sn", "Sn", "Sn", "Sn", "Sn", "Sn", "Sn", "Sn", "Sn", "Sn", "Sn", "Sn", "Sn", "Sn", "Sn", "Sn", "Sn", "Sn", "Sn", "Sn", "Sn", "Sn", "Sn", "Sn", "Sn", "Sn", "Sn", "Sn", "Sn", "Sn", "Sn", "Sn", "Sn", "Sn", "Sn", "Sn", "Sn", "Sn", "Sn", "Sn", "Sn", "Sn", "Sn"], "positions_angstrom": [[-3.594, 2.869, 13.61], [-4.951, 10.009, 13.58], [0.181, 7.599, 13.569], [-7.022, 7.534, 13.532], [-1.699, 5.231, 13.528], [-3.115, 12.301, 13.442], [-0.98, 12.535, 13.349], [0.377, 5.503, 13.382], [-0.776, 10.482, 13.071], [0.645, 3.415, 13.261], [-4.63, 5.706, 13.059], [2.522, 5.76, 13.37], [-1.225, 1.046, 13.312], [-2.648, 8.114, 13.204], [-1.484, 3.153, 13.371], [-2.854, 10.205, 13.331], [0.737, 9.201, 12.272], [-6.494, 9.243, 12.325], [-1.129, 12.74, 11.212], [0.325, 5.63, 11.266], [-1.647, 3.302, 11.234], [-3.08, 10.372, 11.18], [2.248, 7.973, 11.336], [-4.981, 8.021, 11.305], [4.355, 8.244, 11.18], [-2.862, 8.25, 11.107], [-2.652, 6.118, 10.882], [4.556, 6.121, 10.922], [-0.742, 8.47, 10.884], [0.672, 1.425, 10.935], [1.273, 10.794, 10.881], [2.642, 3.766, 10.912], [0.768, 7.27, 9.937], [-6.466, 7.301, 9.923], [-1.151, 4.909, 9.901], [-2.601, 12.003, 9.883], [-1.609, 1.317, 8.951], [-3.033, 8.392, 8.951], [-4.964, 6.033, 8.95], [2.253, 6.033, 8.95], [-1.102, 10.75, 8.95], [0.323, 3.676, 8.95], [1.012, 10.988, 8.749], [2.437, 3.913, 8.749], [1.205, 8.873, 8.577], [-6.012, 8.873, 8.577], [-2.651, 4.19, 8.512], [-4.076, 11.264, 8.512], [-7.961, 6.535, 8.568], [-0.744, 6.535, 8.568], [-0.984, 2.823, 5.509], [-2.408, 9.898, 5.509], [2.747, 7.588, 7.636], [-4.47, 7.588, 7.636], [-4.964, 4.109, 6.603], [2.252, 4.109, 6.603], [-1.09, 8.774, 6.528], [0.334, 1.699, 6.528], [-3.001, 6.408, 6.634], [4.216, 6.408, 6.634], [-8.105, 6.657, 6.272], [-0.888, 6.657, 6.272], [-2.051, 11.605, 6.443], [-0.627, 4.531, 6.443], [-5.987, 6.898, 6.319], [1.23, 6.898, 6.319], [-2.623, 2.221, 6.433], [-4.047, 9.295, 6.433], [-4.52, 5.732, 5.5], [2.696, 5.732, 5.5], [1.003, 9.068, 6.25], [-6.213, 9.068, 6.25], [2.032, 11.984, 15.823], [-2.356, 15.744, 15.926], [0.018, 9.742, 15.79], [-4.325, 13.383, 15.822], [4.045, 14.359, 15.898], [-0.481, 18.08, 15.926], [-1.198, 12.78, 16.076], [3.285, 9.1, 16.139], [-3.159, 10.376, 16.092], [1.365, 6.804, 16.094], [1.027, 14.838, 15.366], [5.184, 11.484, 16.207], [0.79, 14.951, 18.481], [5.081, 11.421, 19.094], [-1.158, 12.622, 19.055], [3.156, 9.062, 19.056], [-3.142, 10.221, 19.058], [1.238, 6.71, 19.048], [2.076, 12.163, 18.908], [-2.179, 15.702, 18.994], [0.158, 9.786, 18.881], [-4.168, 13.373, 18.998], [4.025, 14.499, 18.937], [-0.293, 18.071, 18.985], [1.801, 11.832, 22.019], [-2.52, 15.37, 22.019], [-0.13, 9.474, 22.019], [-4.45, 13.011, 22.019], [3.732, 14.191, 22.019], [-0.589, 17.728, 22.019], [-0.842, 13.011, 22.019], [3.478, 9.474, 22.019], [-2.773, 10.653, 22.019], [1.548, 7.116, 22.019], [1.088, 15.37, 22.019], [5.409, 11.832, 22.019], [0.606, 14.78, 24.953], [4.926, 11.243, 24.953], [-1.325, 12.422, 24.953], [2.996, 8.884, 24.953], [-3.256, 10.064, 24.953], [1.065, 6.526, 24.953], [2.283, 12.422, 24.953], [-2.037, 15.959, 24.953], [0.353, 10.064, 24.953], [-3.968, 13.601, 24.953], [4.214, 14.78, 24.953], [-0.106, 18.318, 24.953]]}, "work_of_adhesion_is_capped": "The calculated work to part is larger than the metal's own work of cohesion, so the work of adhesion is the latter. The work to part is the interface's, and a margin of under about 0.1 J/m² doesn't settle which would break first.", "run_times": ["search of a film's placings with PET-MAD (120 atoms): 82 s on 16 vCPUs (AMD EPYC).", "r²SCAN+rVV10 relaxation of a slab, 5 runs (48 to 120 atoms): 59 to 539 s each on 16 vCPUs (AMD EPYC, Intel Xeon)."]}